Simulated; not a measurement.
{"formula": "MnZr4S8", "space_group": "F-43m", "property": "electric field gradients and quadrupole couplings", "method": {"name": "r²SCAN", "program": "dft", "known_error": "In our tests on 74 crystals, none a known magnet or with a U, 83 quadrupole couplings lay typically 10% from the measured ones, but small ones can be far off, and in four salts with nearly degenerate d orbitals Fe's Mössbauer splittings were mostly 1.6 to 3 times too large."}, "notes": ["The gradients are for atoms at rest. Vzz is the tensor's principal value of largest size. A coupling is the size of eQVzz/h, for the isotope's tabulated quadrupole moment Q (Stone, IAEA, INDC(NDS)-0833, 2021). A site's number counts its element's sites in the structure's order.", "The gradients are those of the magnetic state, whose order, uneven filling of the orbitals or slight distortion can give a site a gradient or an asymmetry that the structure's symmetry forbids. Where it makes a site's atoms differ, the largest is given. An NQR line leaves out the hyperfine field of that order, which would split it.", "The remaining notes are on the crystal's structure and ground state.", "Without a U, r²SCAN can turn an insulating sulfide or selenide with moments into a metal, as r²SCAN did GaV₄S₈ in our tests, though most such metals had no gap in HSE06 either.", "r²SCAN can give a metal moments that are too large, or that the real one lacks, and can choose the wrong order."], "caution": "Some of these results are doubtful; see the notes after them.", "values": {"sites": {"Mn": {"Vzz_1e21_V_per_m2": 0.02}, "Zr": {"Vzz_1e21_V_per_m2": 2.0, "asymmetry": 0.03, "isotope": "91Zr", "quadrupole_coupling_size_MHz": 8.52, "highest_NQR_line_MHz": 2.56}, "S1": {"Vzz_1e21_V_per_m2": 2.3, "asymmetry": 0.01, "Vzz_axis": "along ⟨111⟩ (towards a neighbouring Mn)", "isotope": "33S", "quadrupole_coupling_size_MHz": 3.86, "highest_NQR_line_MHz": 1.93}, "S2": {"Vzz_1e21_V_per_m2": 0.26, "asymmetry": 0.02, "Vzz_axis": "along ⟨111⟩", "isotope": "33S", "quadrupole_coupling_size_MHz": 0.434, "highest_NQR_line_MHz": 0.217}}}, "structure": {"cell": {"a": 10.541}, "sites": [["Mn", "4a", 0, 0, 0], ["Zr", "16e", 0.3804, 0.3804, 0.3804], ["S", "16e", 0.1309, 0.1309, 0.1309], ["S", "16e", 0.6215, 0.6215, 0.6215]], "relaxed_in": "r²SCAN", "starting_structure": "a calculated one, made by putting other elements into a structure from the Materials Project or the Crystallography Open Database and relaxing it with the learned potential PET-OMat"}, "ground_state": {"method": "r²SCAN", "program": "dft", "energy_above_hull_meV_per_atom": 14, "magnetic_order": "antiferromagnetic"}, "notes_on_the_results": {"notes": ["At S2, a coarser mesh of k-points changes the gradient by 18%.", "By Löwdin's projections, S1's p orbital along the axis of Vzz holds 1.61 electrons, and the two across it 1.62 each on average; S2's p orbital along the axis of Vzz holds 1.55 electrons, and the two across it 1.53 each on average. These counts move charge from anions to cations, so they compare only between sites with like neighbours, and to about 0.03 electron. In our tests an imbalance of under 0.2 electron followed the gradient poorly.", "At Mn and Zr, a coarser mesh of k-points may change the gradient by up to a quarter, or by 0.04 × 10²¹ V/m² where it is small.", "At Mn the asymmetry comes out as 0.00, and 55Mn's coupling and highest NQR line as 0.163 and 0.049 MHz. Only Vzz is given as a value, and it shows only that the gradient is near zero, since in a metal so small a one may be mostly the k-mesh's noise."]}, "run_times": {"this_property": ["r²SCAN single point with electric field gradients, 2 runs (26 atoms, spin-polarised): 49 s (96 k-points) and 57 s (245 k-points) on 16 vCPUs (AMD EPYC).", "r²SCAN single point (26 atoms, 216 k-points, spin-polarised): 1.7 min on 16 vCPUs (AMD EPYC).", "Together these used 56 vCPU-minutes."]}}